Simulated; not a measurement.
{"formula": "Ca5Bi3F", "space_group": "I4/mcm", "property": "point defect", "of": {"defect": "interstitial Ca"}, "method": {"name": "DD-RSH-CAM supercell at one k-point, with the atoms held where r²SCAN+rVV10 left them after a search in PBEsol, and corrected for its size", "program": "VASP 6.6.1, with our DFT code for the band gap and the permittivities, and pydefect 0.10.1 for the correction"}, "notes": ["Charges from +2 to 0 were calculated, in a supercell of 72 atoms whose images lie 12.2 Å apart. There, at one mean-value k-point, away from Γ, VASP relaxed eight defect structures with PBEsol, and then, with r²SCAN+rVV10, the best at each charge that the defect held. A relaxation stops, often at its first step in the second functional, once it is predicted to gain under 4 meV more in the first or 8 meV in the second, and that gain is counted. One that runs out of steps may have up to 50 meV left. The size correction (after Kumagai and Oba) uses a static permittivity of 18 to 25 by axis, from our DFT code's perturbation theory with r²SCAN. That functional gives this crystal a direct gap of only 0.48 eV, so the permittivity is a rough one, from a coarse k-mesh that avoids the points of high symmetry.", "Only its likeliest places were calculated, so a lower one may have been missed. Only the nearest neighbours are listed, so longer bonds may be left out.", "In our tests on seven alkali halides, DD-RSH-CAM's gap was within 0.45 eV of the measured one in five, and 0.8 and 1.3 eV too wide in the two fluorides. So this gap may be too wide, and levels may lie nearer one edge or both than is given.", "The remaining notes are on the crystal's structure and ground state.", "Without spin–orbit coupling, the gap in r²SCAN+rVV10 of a compound of Pb, Bi or Po can be far wider than the real one, as it is in PbTe and Bi₂Te₃.", "With spin–orbit coupling a gap in r²SCAN+rVV10 is usually too narrow, so it needn't be nearer the real one than the gap without."], "caution": "Some of these results are doubtful; see the notes after them.", "values": {"host_band_gap_eV": 0.42, "stable_charges": [1, 0], "further_charges_may_be_stable": true, "transition_levels": [{"charges": "+1/0", "above_valence_band_eV": null, "below_conduction_band_eV": null}]}, "structure": {"cell": {"a": 8.601, "c": 13.937}, "sites": [["Ca", "4c", 0, 0, 0], ["Ca", "16l", 0.1466, 0.6466, 0.1421], ["Bi", "4a", 0, 0, 0.25], ["Bi", "8h", 0.3429, 0.8429, 0], ["F", "4b", 0, 0.5, 0.25]], "relaxed_in": "r²SCAN+rVV10", "starting_structure": "a guess, made by putting other elements into another crystal's structure, and relaxing or resizing it with learned potentials"}, "ground_state": {"method": "r²SCAN+rVV10", "program": "our DFT code", "energy_above_hull_meV_per_atom": 0, "magnetic_order": "none"}, "notes_on_the_results": {"notes": ["Those differ slightly, which adds to the error of any difference between the runs, and can by itself fail a check.", "VASP then ran DD-RSH-CAM on four of the defect's structures and on the perfect cell, with the atoms held. Those are the states that were stable in r²SCAN or might become so, and the hybrid hasn't tested any other charge. The valence-band top is the perfect cell's highest level, moved by r²SCAN's step from its k-point to the true top, and the gap of 0.4 eV is DD-RSH-CAM's by our DFT code. Spin–orbit coupling is left out, and may narrow that gap by up to about 1 eV. DD-RSH-CAM's share of exact exchange falls from 100% at short range to 9% at long range, which is the inverse of the crystal's electronic permittivity, and is half way between at 0.4 Å.", "As the Fermi level rises through the gap, the defect's charge goes from +1 to 0. (+1/0) isn't settled: at a charge of 0, a further electron may well be held like the one before it, but this method can't show by how much. It isn't known whether the defect can turn negative.", "Counting from the valence-band top, the study from r²SCAN+rVV10's energies, in HSE06's gap of 0.4 eV, has (+1/0) not settled. That study's energy at a charge of +1 isn't plain r²SCAN's, whose self-interaction tends to spread a carrier. The trapped electron's energy is taken from its orbital, as calculated in the same structure without that carrier.", "At a charge of +1, with one unpaired electron and 42% of the atoms' spin on one Ca, it has 1 F at 2.33 Å and 1 Bi at 2.86 Å, and 2 Ca atoms have moved 0.8 to 0.9 Å away from it.", "With self-interaction taken out, the study in r²SCAN traps an electron 0.60 eV from the conduction-band bottom, at a charge of +1. Methods can differ by half an eV or more on such a carrier, even on one structure.", "These further numbers aren't settled. By DD-RSH-CAM's own states, at +2, +1 and 0, (+1/0) lies 0.14 eV inside the conduction band."], "on_the_method": {"known_error": "This sort of defect wasn't checked systematically, but donors' levels deeper than 0.1 eV were 0.4 eV from measured ones on average, and anion vacancies' 0.2 eV."}}, "run_times": {"this_property": ["Our DFT code, r²SCAN DFPT permittivity and Born charges with their ground state (18 atoms, 75 k-points, further k-points of its own for the field's response): 96 s on 16 vCPUs (AMD EPYC).", "Our DFT code, RPA@r²SCAN dielectric matrix at one q-point with its ground state (18 atoms, 1 k-point, 2,151 empty bands, 100 eV screening cutoff): 68 s on 16 vCPUs (AMD EPYC).", "Our DFT code, DD-RSH-CAM single point (18 atoms, 32 k-points): 3.2 min on 16 vCPUs (AMD EPYC).", "Our DFT code, DD-RSH-CAM's screened stand-in single point with band energies (18 atoms, 32 k-points, bands at 1 k-point): 2.9 min on 16 vCPUs (AMD EPYC).", "Our DFT code, r²SCAN single point, 2 runs (18 atoms): 12 s (16 k-points) and 19 s (75 k-points) on 4 vCPUs (AMD EPYC).", "Our DFT code, r²SCAN single point with band energies (18 atoms, 75 k-points, bands at 49 k-points): 19 s on 16 vCPUs (AMD EPYC).", "Our DFT code, r²SCAN single point with band energies (18 atoms, 75 k-points, bands at 3 k-points): 18 s on 4 vCPUs (AMD EPYC).", "Our DFT code, HSE06 single point with band energies (18 atoms, 32 k-points, bands at 1 k-point): 2.6 min on 16 vCPUs (AMD EPYC).", "Our DFT code, r²SCAN single point with band energies (18 atoms, 75 k-points, bands at 4 k-points): 16 s on 4 vCPUs (AMD EPYC).", "Our DFT code, r²SCAN DFPT permittivity and Born charges with their ground state (18 atoms, 16 k-points): 2.9 min on 16 vCPUs (AMD EPYC).", "Our DFT code, r²SCAN DFPT Γ-point phonons with their ground state (18 atoms, 16 k-points): 18 min on 16 vCPUs (AMD EPYC).", "pydefect, finite-size charge corrections, 19 runs: 2 to 7 s each on 4 vCPUs, summing to 51 s.", "Its runs, timed or not, include those on the perfect crystal, and the semilocal search for the defect's structures."]}}